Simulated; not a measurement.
{"formula": "Cs2Te3", "space_group": "Cmc2_1", "property": "point defect", "of": {"defect": "Te vacancy", "site": ["Te", "8b", 0.2495, 0.3326, 0.8516]}, "method": {"name": "r²SCAN+rVV10 supercell at one k-point, searched from several starting structures in PBEsol, corrected for its size, and set against HSE06's band edges", "program": "VASP 6.6.1, with our DFT code for the band edges and the permittivity, and pydefect 0.10.1 for the correction", "known_error": "Seven anion vacancies' levels were 0.6 eV from measured ones on average; formation energies were 0.5 eV off for Schottky and Frenkel pairs, nearly all in halides, and a like calculation of neutral oxygen vacancies was 0.8 eV off."}, "notes": ["Charges from +2 to −2 were calculated, in a supercell of 50 atoms whose images lie 12.1 Å apart. There, at one mean-value k-point, away from Γ, VASP relaxed eleven defect structures with PBEsol, and then, with r²SCAN+rVV10, the best at each charge that the defect held. A relaxation stops, often at its first step in the second functional, once it is predicted to gain under 4 meV more in the first or 8 meV in the second, and that gain is counted. One that runs out of steps may have up to 50 meV left. The size correction (after Kumagai and Oba) uses a static permittivity of 6.0 to 14.5 by axis. Of two sites it is on the one that is lowest at a charge of 0, by 1.00 eV in PBEsol. Its other charges were started only there, and on another site its levels may differ.", "The remaining notes are on the crystal's structure and ground state.", "Without spin–orbit coupling, a narrow gap in r²SCAN+rVV10 of a compound of Sb, Te, Hg or Tl can be too wide as well as too narrow."], "caution": "Some of these results are doubtful; see the notes after them.", "structure": {"cell": {"a": 8.581, "b": 12.132, "c": 8.567}, "sites": [["Cs", "4a", 0, 0.0802, 0], ["Cs", "4a", 0, 0.4095, 0.2168], ["Te", "4a", 0, 0.2808, 0.6539], ["Te", "8b", 0.2495, 0.3326, 0.8516]], "relaxed_in": "r²SCAN+rVV10", "starting_structure": "a calculated one from the Materials Project"}, "values": {"host_band_gap_eV": 1.16, "stable_charges": [2, 1, 0], "transition_levels": [{"charges": "+2/+1", "above_valence_band_eV": 0.27, "below_conduction_band_eV": 0.89}, {"charges": "+1/0", "above_valence_band_eV": 0.41, "below_conduction_band_eV": 0.75}], "formation_energy_with_fermi_level_at_valence_band_top_eV": {"+2": -0.06, "+1": 0.21, "0": 0.62, "-2": 3.05}, "formation_energy_with_fermi_level_in_mid_gap_eV": 0.62, "growth_for_these_energies": {"favours_the_defect": "most", "chemical_potentials_from_elements_at_0_K_eV": {"Te": -0.21}, "in_equilibrium_with": ["solid Cs₂Te₂ from the Materials Project"]}, "opposite_growth": {"chemical_potentials_from_elements_at_0_K_eV": {"Te": -0.09}, "in_equilibrium_with": ["solid Cs₂Te₅ from the Materials Project"], "adds_to_formation_energy_eV": 0.12}, "unpaired_electrons": {"+2": 0, "+1": 1, "0": 0}, "capture_of_a_carrier": {"charge_before": 1, "captures": "electron", "zero_phonon_line_eV": 0.75, "relaxation_energy_eV": 0.45, "mean_phonon_energy_meV": 7, "huang_rhys_factor": 63.5, "classical_barrier_to_nonradiative_capture_eV": 0.05, "emission_peak_if_radiative_eV": null, "emission_width_at_300_K_eV": null}}, "ground_state": {"method": "r²SCAN+rVV10", "program": "our DFT code", "energy_above_hull_meV_per_atom": 0, "magnetic_order": "none"}, "notes_on_the_results": {"notes": ["Aligned by the mean electrostatic potential, HSE06's valence-band top lies 0.28 eV below r²SCAN+rVV10's, and its conduction-band bottom 0.13 eV above r²SCAN+rVV10's, whose gap is 0.76 eV with the supercell's settings. These values leave out spin–orbit coupling, which narrows the ground state's gap by 0.05 eV. Unless it is said below, a deep level stays put while those edges move, so its depth changes by that edge's shift.", "No negative state was found to be stable in the gap (though the crossing (0/−2) lies only 0.05 eV inside the conduction band).", "At a charge of 0, its nearest Te (at first 2.80 Å away) moves about 0.25 Å inwards. At a charge of +1, with one unpaired electron and 72% of the atoms' spin on three Te, its nearest Te (at first 2.80 Å away) moves about 0.45 Å outwards. At a charge of +2, its nearest Te (at first 2.80 Å away) moves about 0.85 Å outwards.", "At a charge of −2 it or the atoms near it can rearrange, but the best such structure that was found misses being stable by 0.10 eV where it comes nearest: its nearest Te (at first 2.80 Å away) moves about 0.2 Å inwards.", "At a charge of +1 the defect can capture an electron from the conduction-band bottom, which frees 0.75 eV. The atoms then move, by 10.6 amu^½ Å in mass-weighted distance, and give 0.45 eV to phonons, so the emission peaks at 0.30 eV. Of that relaxation, 0.04 eV is the correction for the cell's size, mostly for the ions' polarisation beyond it. The motion and its forces are only those within the cell. By the forces that set off that motion, the phonons' mean energy is 7 meV, and so the Huang–Rhys factor is 63. That makes the band 0.13 eV wide at half its height in the cold, and 0.36 eV at 300 K. The two states' parabolas cross 0.05 eV up, which is the classical barrier to capture without light. Any error in HSE06's gap passes into these energies. Stiff modes rule the phonons' mean energy, so the Huang–Rhys factor is a lower bound. By these energies so much of what the capture frees goes to phonons that it would hardly give light, so its peak and width are only for information. In our tests in GaN, this method's emission peaks were 0.15 to 0.9 eV too low.", "That near the valence-band top, and at so high a charge, (+2/+1) may not lie in the gap at all, given the error of the correction for the cell's size.", "With the Fermi level less than 0.03 eV above the valence-band top its energy is below zero, so it would form until it had pushed the Fermi level back.", "The level (+2/+1) lies inside r²SCAN's own valence band, and would leave the gap if it moved with that edge to HSE06's. The charge +1 is stable by only 0.07 eV, which is within this method's error, so it may not be stable at all."]}, "run_times": {"this_property": ["Our DFT code, r²SCAN single point, 2 runs (10 atoms): 14 s (3×3×3 k-mesh) and 29 s (90 k-points) on 4 vCPUs (AMD EPYC).", "Our DFT code, r²SCAN single point with band energies (10 atoms, 60 k-points, bands at 78 k-points): 23 s on 16 vCPUs (AMD EPYC).", "Our DFT code, r²SCAN single point with band energies (10 atoms, 60 k-points, bands at 17 k-points): 37 s on 4 vCPUs (AMD EPYC).", "Our DFT code, HSE06 single point with band energies (10 atoms, 48 k-points, bands at 3 k-points): 2.4 min on 32 vCPUs (Intel Xeon).", "Our DFT code, r²SCAN single point with band energies (10 atoms, 48 k-points, bands at 4 k-points): 20 s on 4 vCPUs (AMD EPYC).", "Our DFT code, r²SCAN DFPT Γ-point phonons, permittivity and Born charges with their ground state (10 atoms, 60 k-points, 240-point k-mesh for the density and further k-points of its own for the field's response): 5.3 min on 16 vCPUs (Intel Xeon).", "pydefect, finite-size charge corrections, 12 runs: 2 to 3 s each on 4 vCPUs, summing to 30 s.", "Its runs, timed or not, include those on the perfect crystal, and any on an element, but not those behind its hull of competing phases."]}}